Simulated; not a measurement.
{"material": "amorphous Si₆₇Ca₃₃ oxynitride with 18% N", "nominal_atomic_percent": {"Ca": 13.03, "N": 10.89, "O": 49.62, "Si": 26.46}, "how_its_cells_were_made": "The learned potential PET-MAD-S 1.6 cooled 6 melts of about 101 atoms (starting temperature 3700 to 4100 K) at 82 to 91 K/ps, with its pressure corrected to DFT's, to 45% of their starting temperature, and then to 300 K in a few ps. VASP, in r²SCAN+rVV10 without spin, then relaxed each glass's atoms and volume at 0 K. Springs kept the hot anions from pairing. So fast a quench leaves more disorder than a real glass has, and the composition may really crystallise or unmix.", "cell": "Number 4 of 6. One cell's values scatter about the glass's.", "atoms_in_the_cell": {"Ca": 13, "N": 12, "O": 51, "Si": 28}, "structure": {"method": "A learned potential's quench, last relaxed in r²SCAN+rVV10 by our DFT code.", "cubic_cell_side_angstrom": 11.094, "positions_angstrom": {"Ca": [[8.1, 4.4, 1.26], [6.7, 6.77, 6.77], [9.48, 8.69, 7.98], [1.0, 9.44, 3.11], [2.31, 8.93, 10.8], [4.76, 5.88, 10.88], [6.92, 9.08, 10.68], [1.6, 2.39, 9.04], [7.38, 1.24, 2.18], [6.18, 9.94, 5.13], [9.37, 1.34, 9.38], [3.4, 9.41, 7.07], [4.41, 9.87, 2.26]], "N": [[3.06, 5.36, 5.9], [8.2, 7.03, 4.16], [1.8, 7.45, 7.33], [6.23, 6.06, 2.32], [5.31, 5.14, 4.97], [3.76, 2.57, 4.85], [10.25, 0.18, 2.6], [8.12, 0.59, 4.39], [9.98, 6.11, 1.6], [5.58, 10.17, 8.66], [10.38, 7.72, 6.0], [2.04, 4.69, 8.41]], "O": [[10.69, 3.04, 10.14], [10.31, 5.09, 4.08], [6.34, 2.37, 5.06], [2.55, 10.97, 1.42], [9.18, 7.64, 10.49], [5.26, 0.84, 3.09], [11.08, 1.14, 7.99], [9.31, 2.58, 1.68], [8.58, 2.51, 6.47], [2.14, 0.85, 3.71], [5.14, 5.84, 8.39], [7.92, 8.79, 6.14], [9.79, 4.19, 8.04], [4.79, 7.75, 6.01], [1.71, 9.03, 5.11], [6.82, 2.54, 0.44], [8.06, 10.51, 0.96], [5.29, 3.59, 9.74], [0.9, 4.32, 2.27], [6.96, 0.46, 6.75], [8.02, 7.98, 1.6], [2.96, 10.46, 9.26], [8.73, 5.0, 10.22], [2.7, 8.25, 1.81], [3.16, 5.46, 1.83], [7.77, 4.41, 3.66], [4.72, 1.09, 10.41], [3.1, 2.71, 1.91], [4.05, 10.91, 5.38], [0.91, 1.92, 1.47], [0.13, 5.65, 9.97], [10.3, 0.44, 0.19], [10.42, 8.95, 1.18], [2.18, 4.13, 10.95], [8.49, 5.17, 6.01], [0.53, 9.8, 7.24], [4.68, 9.59, 0.01], [8.28, 10.43, 8.84], [5.56, 3.44, 2.89], [3.66, 7.09, 3.8], [6.75, 6.74, 10.55], [7.09, 4.17, 7.89], [8.24, 6.86, 8.3], [4.64, 3.46, 7.21], [9.59, 9.38, 4.05], [1.11, 6.73, 3.1], [6.18, 8.75, 3.23], [2.6, 6.69, 10.38], [10.68, 0.33, 5.36], [1.94, 0.95, 6.37], [6.94, 1.52, 9.11]], "Si": [[10.47, 1.54, 1.51], [5.95, 2.17, 10.27], [7.58, 1.51, 5.65], [5.17, 2.21, 3.9], [10.18, 4.45, 9.61], [4.15, 4.0, 5.75], [5.51, 4.31, 8.28], [11.08, 5.58, 2.72], [2.29, 4.07, 1.49], [6.9, 0.02, 8.32], [2.66, 6.85, 2.59], [0.81, 8.34, 6.26], [0.47, 0.28, 6.74], [8.14, 6.5, 9.83], [8.49, 4.0, 7.11], [6.13, 4.86, 3.47], [9.62, 10.4, 1.23], [4.46, 10.63, 9.84], [9.07, 8.22, 5.12], [9.48, 7.55, 1.03], [9.61, 11.02, 4.19], [1.76, 5.41, 9.91], [4.18, 6.5, 5.2], [2.21, 5.87, 7.26], [2.27, 1.28, 2.12], [8.77, 5.45, 4.43], [3.0, 1.01, 5.12], [7.06, 7.45, 2.85]]}}, "density": {"method": "The volume that VASP's r²SCAN+rVV10 gave after the learned potential's quench.", "known_error": "It was 4% from the measured density (root mean square) in 45 oxide glasses and dense films.", "g_per_cm3": 2.79}, "thermal_conductivity": {"method": "Calculated by the harmonic theory of Allen and Feldman, in r²SCAN+rVV10 without spin, by our plane-wave PAW DFT code. That relaxed the cell's atoms again at its volume, to 0.003 eV/Å, and found its force constants by perturbation theory, at 500 eV and Γ. They were interpolated to 4×4×4 wavevectors, with the long-ranged forces of the Born charges. A mode's diffusivity sums its couplings to the others by the heat flux, and we gave that sum's delta function a Gaussian's standard deviation of 1.3 meV, which is four spacings of the lower half of the modes. The modes have Bose–Einstein statistics, and the structure is frozen at every temperature. Anharmonicity, the long free paths of sound waves, any electrons' heat and a film's interfaces are left out.", "known_error": "It usually reads low, and it failed its check on films. For about 55 bulk oxide glasses at room temperature, it gave a median 0.8 of the measured value, and 0.65 to 1.1 for eight in ten. About a quarter of those were measured as diffusivities, which we multiplied by our own heat capacities. For 19 oxide and nitride films the median was 0.8 too, but that range was 0.5 to 1.6, and it predicted the changes between one laboratory's films no better than assuming none. In–Zn and In–Ga–Zn oxides read 0.45 to 0.75, and no oxide of Hf or Zr could be checked. Other temperatures are nearly unchecked, and the cold values can be much lower still, as Si₃N₄'s was at 100 K.", "at_300_k_w_per_m_k": 0.879, "along_x_y_and_z_at_300_k_w_per_m_k": [0.849, 0.899, 0.887], "by_temperature_w_per_m_k": {"100 K": 0.445, "150 K": 0.619, "200 K": 0.735, "250 K": 0.818, "300 K": 0.879, "400 K": 0.961, "500 K": 1.01, "600 K": 1.04}}, "dielectric_response": {"method": "Perturbation theory in r²SCAN+rVV10 by our DFT code, on a shifted 2×2×2 mesh, with the ions' part from the harmonic modes at Γ. One soft mode can dominate that part in a cell.", "known_error": "These weren't themselves checked against measurements. In 356 oxide cells both constants were a median 2% above those of a method in VASP, whose static constant erred by about 25% against measured oxides. That one was 1.6 to 1.8 times too high for five of nine films with much La or Zr, and only 0.4 to 0.6 of the four highest measured constants, those of Nb₂O₅, SrTa₂O₆, LaLuO₃ and a bismuth borate.", "electronic_dielectric_constant": 2.84, "static_dielectric_constant": 8.3, "mean_born_charges_e": {"Ca": 2.4, "N": -2.11, "O": -1.82, "Si": 3.1}}, "run_times": ["r²SCAN+rVV10 relaxation, perturbation theory with a field and Allen–Feldman sums in our DFT code (104 atoms): 439 s on 16 vCPUs (AMD EPYC)."]}